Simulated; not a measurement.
{"formula": "Mg2CuGa8", "space_group": "P4/mmm", "property": "orbital make-up of the electronic states", "method": {"name": "r²SCAN, with Löwdin's projections of the states", "program": "our DFT code", "known_error": "In our tests on 61 crystals, our DFT code and VASP agreed within 0.05 eV on a centre and 1 point on a share nine times in ten, but another choice of orbitals often changes a share by 10 to 60% of itself, and typically moves a centre by 0.1 eV, or by 0.3 for an early metal's d and 0.7 for a metal's p."}, "notes": ["Our DFT code projects the states on free atoms' orbitals, made orthogonal by Löwdin's method, and our own script averages over energy, so counts and shares are approximate.", "A shell's centre is the mean energy of the middle 80% of its filled states, over all its element's atoms, and its marks are the means around their 10% and 90% points. Its count includes its share of the bonds, so a formally empty shell has one too.", "Energies are from the Fermi level, and states are counted down to −12 eV, or −17 for Ga 4s and Ga 4p. A shell may have gaps between its marks, so its centre is a mean and needn't be a level. Weight in a distant band can pull a mark far out, and the centre too.", "Densities of states are of both spins, and are converged to about 5%, except beside narrow peaks and in dips. Those at the Fermi level are averaged over about 0.1 eV, so beside a steep edge they take in its tail.", "The rest of the states lies in shells that aren't named, such as most elements' outer s, or in no orbital, as between the atoms. Most metals' empty p shells aren't projected on, so their neighbours' counts and shares take in part of that weight."], "values": {"filled_shells": {"Cu 3d": {"electrons_per_atom": 9.6, "centre_eV": -4.12, "lower_mark_eV": -5.1, "upper_mark_eV": -3.0}, "Ga 4s": {"electrons_per_atom": 1.3, "centre_eV": -5.95, "lower_mark_eV": -10.0, "upper_mark_eV": -1.2}, "Ga 4p": {"electrons_per_atom": 2.2, "centre_eV": -4.02, "lower_mark_eV": -8.8, "upper_mark_eV": -0.8}}, "states_at_the_fermi_level_per_eV_per_atom": 0.35, "mean_states_per_eV_per_atom_in_ranges_from_the_fermi_level": {"−1.5 to 0 eV": 0.31, "−0.3 to 0 eV": 0.33, "0 to 0.3 eV": 0.37, "0 to 1.5 eV": 0.35}, "shares_at_the_fermi_level_percent": {"Ga 4p": 61, "Ga 4s": 26, "Cu 3d": 3, "the rest": 10}, "states_at_the_fermi_level_per_eV_per_atom_of_its_element": {"Cu 3d": 0.11, "Ga 4s": 0.12, "Ga 4p": 0.29}}, "structure": {"cell": {"a": 4.182, "c": 10.903}, "sites": [["Mg", "2g", 0, 0, 0.3154], ["Cu", "1a", 0, 0, 0], ["Ga", "2e", 0, 0.5, 0.5], ["Ga", "2h", 0.5, 0.5, 0.3038], ["Ga", "4i", 0, 0.5, 0.1286]], "relaxed_in": "r²SCAN", "starting_structure": "a calculated one from the Alexandria database"}, "ground_state": {"method": "r²SCAN", "program": "our DFT code", "energy_above_hull_meV_per_atom": 82, "magnetic_order": "none"}, "notes_on_the_results": {"notes": ["Within 1.5 eV of the Fermi level the density of states, per eV and atom and averaged over about 0.1 eV, is highest (0.41) at +1.35 eV. Within 1.5 eV of the Fermi level it is lowest (0.30) at −1.10 eV."]}, "run_times": {"this_property": ["Our DFT code, r²SCAN single point with density of states (11 atoms, 324 k-points, 1,536-point k-mesh for the density of states): 17 s on 16 vCPUs (AMD EPYC)."]}}